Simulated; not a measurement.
{"step": "SiN(CH3)2* → N(CH3)2* + Si*", "face": "HfSi(210)", "about": "Part of a network of reactions for the thermal atomic layer deposition of HfSi on itself. The slab was cut from the crystal at rev-vdW-DF2's lattice (a = 6.878, b = 3.778, c = 5.234 Å), and is 6.0 Å thick, with its lowest 42% of atoms held and Si outermost. In rev-vdW-DF2 it had the lowest surface energy of 39 endings of 9 low-index faces that aren't polar, each in its smallest cell, at chemical potentials midway between those of the film's equilibria with its two neighbouring solids. In rev-vdW-DF2's tests of this slab with Cl, CO and an adatom, a finer k-mesh than the energies' moved an energy of adsorption by up to 0.004 eV (0.2%), a wider cell (where the site was the same) by 0.009 eV (0.5%), and more held layers by 0.07 eV (4.1%), where the percentages are of those energies' mean size.", "method": "Plane-wave PAW DFT in our DFT code. rev-vdW-DF2 made the structures and vibrations, from starts that learned potentials proposed, and r²SCAN+rVV10, optB88-vdW and RPBE are single points on those structures. optB88-vdW is close kin to rev-vdW-DF2, so their agreement shows little, and RPBE has no dispersion, so it binds large fragments too weakly. A star marks what is adsorbed. Each fragment is alone in its cell on a clean face, where a film that grows is crowded and rough. Energies are electronic, with no zero-point energy unless they say so. The slab is Hf24Si24, with its lowest 20 atoms held, in a cell of 1.07 nm² by 22.5 Å, with a dipole correction. Its k-mesh is 2×2 shifted for structures and 3×3 for energies, which are extrapolated from a Gaussian smearing of 0.2 eV. Each energy had a search for lower electronic states. rev-vdW-DF2's also tested for a magnet, and the other methods have spin only where it found one. Wavenumbers are with the slab held still, so by the reduced mass the stretch of a bond to one of its atoms is too low, by up to about half where that atom is much the lighter. Reactants and products are each at their lowest found, and apart, from runs that aren't among those timed here. Atoms count as bonded within 1.22 times the sum of their covalent radii plus 0.1 Å, and hollows of different stacking aren't told apart.", "search": "The learned potential PET-MAD began 18 scans and 40 guesses with the bonds half made, and refined the lowest, which it also tried at 24 other places. Another learned potential climbed from 32 copies of the lowest tops. DFT tried 3 of the lowest paths, and a lower one may exist. Moves between sites and conformers are taken to be faster than the step. One calculator jumped between all these structures, which is the likely cause of any warning on its trajectory's energy.", "known_errors": ["Against 15 barriers of small molecules on Ru, Rh, Ir and NiAl, derived from measurements (three are those of functionals that match molecular beams, one of them RPBE), the mean absolute error was 0.41 eV (46% of the mean size) in rev-vdW-DF2, 0.50 (55%) in r²SCAN+rVV10, 0.35 (39%) in optB88-vdW and 0.16 (18%) in RPBE. On average rev-vdW-DF2 put the 7 from the gas 0.56 eV (77%) too low, the 5 splittings on the surface 0.29 eV (31%) too low and the 3 recombinations 0.28 eV (22%) too high. In rev-vdW-DF2, 29 differences between them of over 0.2 eV (0.87 on average) were 58% off, and 86% had the right sign. So rev-vdW-DF2 missed our pass mark (0.2 eV and 25%, with differences under 50% off and 85% right in sign). RPBE met it. Trends between faces are barely tested. No measured case had a halogen, a precursor or a large ligand, or was on Mo or a silicide.", "A random 162 steps were searched again on PET-MAD alone, about three times as hard and from another seed. In rev-vdW-DF2 its top was over 0.1 eV lower (about 14% of a typical barrier) in 24, and that much higher in 11. Only 10 of the lower ones were converged saddles that lead to the products, and those were at most 0.5 eV lower.", "As a test of the program alone, VASP made r²SCAN+rVV10 single points on the same structures for 1099 steps of smaller fragments without spin. Its barriers differed from our DFT code's by a mean 0.004 eV (0.6% of their mean size), and by at most 0.03."], "outcome": "The top is a saddle that was converged on DFT's forces, with a negative curvature along its mode. DFT relaxations from its two sides gave the structures before and after it. Those could stop at 0.05 eV/Å, so either may be a shelf and no true minimum.", "top_above_the_reactants_eV": {"rev-vdW-DF2": 0.82, "r²SCAN+rVV10": 0.93, "optB88-vdW": 0.83, "RPBE": 0.76, "range": "0.17 eV, 20% of their mean size (0.11 eV without RPBE)"}, "reaction_energy_eV": {"rev-vdW-DF2": 0.33, "r²SCAN+rVV10": 0.32, "optB88-vdW": 0.34, "RPBE": 0.1, "range": "0.24 eV, 88% of their mean size (0.02 eV without RPBE)", "signs": "agree"}, "rates": {"about": "By transition-state theory, at kT/h over the highest in free energy of the top and the two sides, with no tunnelling, diffusion or count of equivalent paths. Where two fragments meet, a constant is per site, and is to be multiplied by both coverages. The adsorbate's atoms vibrate harmonically on a rigid slab, with imaginary modes and those under 50 cm⁻¹ raised to that, which understates the entropy of what is loosely bound.", "°C": [200, 300, 400], "forward": {"rev-vdW-DF2_zero_point_change_to_the_top_eV": -0.06, "rev-vdW-DF2_prefactor_over_the_top_at_300_°C_per_s": "2.4e+13", "log10_rate_constant_per_s": {"rev-vdW-DF2": [5.3, 6.7, 7.8], "r²SCAN+rVV10": [4.1, 5.8, 7.0], "optB88-vdW": [5.1, 6.6, 7.7], "RPBE": [5.9, 7.3, 8.2], "range": [1.8, 1.5, 1.2], "range_without_RPBE": [1.2, 0.9, 0.8]}}, "backward": {"rev-vdW-DF2_zero_point_change_to_the_top_eV": -0.01, "rev-vdW-DF2_prefactor_over_the_top_at_300_°C_per_s": "1.1e+12", "log10_rate_constant_per_s": {"rev-vdW-DF2": [6.9, 7.8, 8.4], "r²SCAN+rVV10": [5.7, 6.8, 7.6], "optB88-vdW": [6.9, 7.8, 8.5], "RPBE": [5.1, 6.4, 7.2], "range": [1.8, 1.4, 1.3], "range_without_RPBE": [1.2, 1.0, 0.9]}}}, "in_rev-vdW-DF2": {"apart": {"SiN(CH3)2*": "N to 1 Hf; Si to 2 Hf and 1 Si", "N(CH3)2*": "N to 1 Hf", "Si*": "Si to 3 Hf and 2 Si"}, "along_the_path": {"before": {"eV_against_the_top_on_the_structures_mesh": -0.52, "parting_N5–Si10_Å": 1.89, "bonded": "N to 1 Hf; Si to 3 Hf and 1 Si"}, "top": {"eV_against_the_top_on_the_structures_mesh": 0.0, "parting_N5–Si10_Å": 2.78, "bonded": "N to 1 Hf; Si to 3 Hf and 1 Si"}, "after": {"eV_against_the_top_on_the_structures_mesh": -0.16, "parting_N5–Si10_Å": 3.94, "bonded": "N to 1 Hf; Si to 2 Hf and 2 Si"}}, "at_the_top": {"bonds_to_the_slab_Å": {"N5–Hf(s)": [2.11], "Si10–Si(s)": [2.46], "Si10–Hf(s)": [2.64, 2.78, 3.16]}, "own_bonds_Å": {"C1–N5": 1.46, "N5–C6": 1.46}, "bader_charge_e": -0.8, "bader_charges_e": {"C1": 0.31, "N5": -1.12, "C6": 0.34, "Si10": -0.31}, "work_function_eV": {"clean": 4.4, "with_it": 4.18}, "d_band_centre_of_the_bonded_atoms_when_clean_eV": 1.4, "largest_move_of_a_slab_atom_Å": 0.4, "wavenumbers_cm-1": "98i 71 86 112 144 184 197 204 259 279 307 491 914 1020 1051 1098 1109 1206 1377 1396 1402 1422 1425 1442 2864 2874 2916 2922 2952 3003", "structure_Å": "C1 0.00 0.00 2.99; H2 -0.72 0.63 3.55; H3 0.52 -0.66 3.72; H4 0.75 0.66 2.53; N5 -0.70 -0.79 1.98; C6 -1.66 -1.67 2.62; H7 -2.10 -2.38 1.90; H8 -1.18 -2.26 3.43; H9 -2.49 -1.09 3.07; Si10 1.26 -2.59 1.18; Hf(s) -0.48 -0.27 -0.05; Si(s) 0.03 -2.73 -0.94; Hf(s) 2.52 -1.49 -0.87; Hf(s) 1.87 -4.79 -0.40"}}, "run_times": ["a search for a fragment's poses with the learned potential PET-MAD (58 atoms): 384 s on 16 vCPUs (Intel Xeon).", "a search for a step's saddles with the learned potential PET-MAD (58 atoms): 533 s on 16 vCPUs (Intel Xeon).", "rev-vdW-DF2 search for a saddle and its ends in our DFT code, with the learned potential PET-MAD choosing the steps (58 atoms): 705 s on 16 vCPUs (AMD EPYC).", "rev-vdW-DF2 relaxation of a slab in our DFT code (48 atoms): 69 s on 16 vCPUs (Intel Xeon).", "rev-vdW-DF2 single point on a slab in our DFT code, with a search for lower electronic states, 3 runs (48 to 58 atoms): 25 to 676 s each on 16 vCPUs (Intel Xeon).", "r²SCAN+rVV10 single point on a slab in our DFT code, with a search for lower electronic states, 2 runs (48 to 58 atoms): 90 to 368 s each on 16 vCPUs (AMD EPYC, Intel Xeon).", "optB88-vdW single point on a slab in our DFT code, with a search for lower electronic states, 2 runs (48 to 58 atoms): 50 to 54 s each on 16 vCPUs (AMD EPYC, Intel Xeon).", "RPBE single point on a slab in our DFT code, with a search for lower electronic states, 2 runs (48 to 58 atoms): 24 to 115 s each on 16 vCPUs (AMD EPYC, Intel Xeon).", "searches for saddles and their ends with a learned potential, and not DFT (58 atoms): 36 s on one shared H100.", "rev-vdW-DF2 force constants of an adsorbate by finite differences in our DFT code, 2 runs (58 atoms): 453 to 492 s each on 16 vCPUs (AMD EPYC)."]}